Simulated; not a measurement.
{"formula": "TlVF4", "space_group": "P2_1/m", "property": "effective masses", "method": {"name": "r²SCAN+U without spin–orbit coupling or phonons, as the bare bands' conductivity masses, averaged over each edge's carriers at 300 K", "program": "The DFT code and BoltzTraP2 26.3.1"}, "notes": ["A carrier's mass is the harmonic mean over directions.", "The distance to the next band is the least at one k-point, among the states within 0.1 eV of the edge.", "The moments are held in their order, which a real crystal may have lost at 300 K. Another order, even of nearly the same energy, can halve or double a heavy mass.", "Values are capped at 50 mₑ. A heavier mass is only rough, and the interpolation's noise can make it far too light.", "These masses can depend strongly on the U, and with the same U two codes differed by a quarter in one of our tests. Real carriers in such a crystal may hop as small polarons, which are left out.", "The remaining notes are on the crystal's structure and ground state.", "In our tests on five chlorides and bromides, the gap in r²SCAN with a U was up to 1.5 eV too narrow. We have tested no fluoride, whose gap may be several eV too narrow.", "r²SCAN+U can choose the wrong magnetic order, or give one to a crystal that really has none.", "With a U, an order of the d orbitals can distort a crystal far more than it really does."], "caution": "Some of these results are doubtful; see the notes after them.", "structure": {"cell": {"a": 3.9, "b": 7.689, "c": 6.432, "beta": 96.03}, "sites": [["Tl", "2e", 0.3631, 0.25, 0.5028], ["V", "2a", 0, 0, 0], ["F", "2b", 0.5, 0, 0], ["F", "2e", 0.0184, 0.25, 0.0769], ["F", "4f", 0.0546, 0.552, 0.2894]], "relaxed_in": "r²SCAN+U (U = 1 eV on V)", "starting_structure": "a calculated one, made by putting other elements into a structure from the Materials Project or the Crystallography Open Database and relaxing it with the learned potential PET-OMat"}, "values": {"electron_mass_mₑ": "over 50", "electron_masses_by_direction_mₑ": {"at 2° from a": 21, "along b": "over 50", "at 2° from the normal to the ab plane": "over 50"}, "electron_density_of_states_mass_mₑ": 27, "effective_density_of_conduction_states_at_300_K_per_cm3": 3.5e+21, "distance_to_the_next_conduction_band_of_its_spin_eV": 0.0, "hole_mass_mₑ": 33, "hole_masses_by_direction_mₑ": {"along c": 17, "along b": 38, "normal to the bc plane": "over 50"}, "hole_density_of_states_mass_mₑ": 21, "effective_density_of_valence_states_at_300_K_per_cm3": 2.3e+21, "distance_to_the_next_valence_band_of_its_spin_eV": 0.0}, "ground_state": {"method": "r²SCAN+U", "program": "dft", "energy_above_hull_meV_per_atom": 14, "magnetic_order": "antiferromagnetic"}, "notes_on_the_results": {"notes": ["Electrons: 20.9 mₑ at 2° from a, 190 along b and 240 at 2° from the normal to the ab plane, with a harmonic mean of 52. Their density-of-states mass, with all bands and valleys, is 26.8 mₑ. At the edge's own wavevector, the next band of its spin lies 0.02 eV higher. Among the states within 0.1 eV of the edge, that vertical distance falls to zero.", "Holes: 16.6 mₑ along c, 38.0 along b and 180 normal to the bc plane, with a harmonic mean of 32.6. Their density-of-states mass, with all bands and valleys, is 20.6 mₑ. Two bands of one spin meet at the edge, to within 5 meV.", "The gap of these bands, 1.72 eV, is well under HSE06's, 3.53, but HSE06 can overstate the gaps of such compounds, so either may be the nearer.", "The magnetic cell is twice as large as the crystal's primitive cell. That folds the bands, so the next band can be the same one, brought from another wavevector.", "The remaining notes are on the crystal's structure and ground state.", "The crystal's relaxation began in space group Cmcm with 12 atoms in the primitive cell, and didn't keep that symmetry.", "The crystal lies 14 meV per atom above another structure of this formula, one built by analogy with a form of TlMnF₄, in space group C2/c."], "on_the_method": {"known_error": "We have no test on magnets or on bands as narrow as its electrons' and holes', whose masses depend strongly on the functional and the U, and whose real carriers often hop as small polarons."}}, "run_times": {"this_property": ["r²SCAN+U single point with band energies, 4 runs (24 atoms, 108 k-points, spin-polarised): from 18 s (bands at 105 k-points) to 2.4 min (bands at 320 k-points) on 16 vCPUs, summing to 5.3 min.", "BoltzTraP2, band interpolation and Boltzmann transport (24 atoms, 12 bands, 117 irreducible k-points): 6 s on 4 vCPUs (AMD EPYC).", "Together these used 86 vCPU-minutes."]}}